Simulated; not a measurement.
{"title": "First ligand exchange, on hydroxylated monoclinic HfO₂(-111), with 2.3 terminal OH and 2.3 bridging OH per nm²: Ta(NMe₂)₅ binds at O–H and loses NMe₂ as HNMe₂", "sort": "first ligand exchange", "process": "Steps of this sort occur in a precursor's half-cycle of atomic layer deposition. These molecules and this surface are one of many combinations that were calculated for comparison, and need not be a working process.", "equation": "O–H* + Ta(NMe₂)₅ → O–Ta(NMe₂)₄* + HNMe₂", "notation": "A star marks what is bound to the surface. NMe₂ is dimethylamido.", "surface": "hydroxylated monoclinic HfO₂(-111), with 2.3 terminal OH and 2.3 bridging OH per nm²", "molecules": ["Ta(NMe₂)₅, pentakis(dimethylamido)tantalum (PDMAT)", "HNMe₂, dimethylamine"], "series": [{"series": "on several surfaces: Ta(NMe₂)₅ binds at X–H and loses NMe₂ as HNMe₂", "what_changes": "the surface", "here": "hydroxylated monoclinic HfO₂(-111), with 2.3 terminal OH and 2.3 bridging OH per nm²"}, {"series": "on hydroxylated monoclinic HfO₂(-111), with 2.3 terminal OH and 2.3 bridging OH per nm²: TaL₅ binds at O–H and loses L as HL", "what_changes": "the ligand L", "here": "NMe₂"}, {"series": "on hydroxylated monoclinic HfO₂(-111), with 2.3 terminal OH and 2.3 bridging OH per nm²: a precursor of Ta binds at O–H and loses NMe₂ as HNMe₂", "what_changes": "the rest of the precursor", "here": "Ta(NMe₂)₅"}, {"series": "on hydroxylated monoclinic HfO₂(-111), with 2.3 terminal OH and 2.3 bridging OH per nm²: Ta(NMe₂)₅ loses one NMe₂ after another, the first as it arrives from the gas", "what_changes": "the number of ligands already lost", "here": 0}], "method": {"slab": "The slab was cut from the bulk crystal, with 3 trilayers, of which the lowest is held. Water was split on it, at places that were sought with the learned potential PET-MAD and ranked in r²SCAN+rVV10. Its back has the same ending, which is held too. The cell has r²SCAN+rVV10's own lattice constants. A terminal OH can lean over to bridge two Hf at almost no change of energy, so an adsorbate can move it. On the like face of ZrO₂ every OH is bridging. For this record DFT relaxed all but the 45 held atoms of the slab's 126 (Hf₃₆H₁₂O₇₈), in a periodic cell of 11.87 by 12.09 Å at 114° (1.31 nm²) that is 30 Å high.", "dft": "Plane-wave PAW DFT in our DFT code, with a cutoff of 540 eV (around which the plane waves fade out), the Γ point alone, Gaussian smearing of 0.01 eV and a dipole correction. Each gas is one molecule in a box, at the same cutoff. Structures were converged on r²SCAN+rVV10's own forces, to 0.03 eV/Å unless a doubt says otherwise, by our optimiser, in which a learned potential only chooses the next point. Each energy is then a single point with a search for lower electronic states, magnetic ones included. The values in HSE06-D3(BJ), rev-vdW-DF2, RPBE and ωB97M-V are such single points on r²SCAN+rVV10's structures, and not those methods' own minima or saddles. RPBE has no dispersion term, so can put a state that dispersion binds, as it does a large adsorbed molecule, far too high. The values on a finer k-mesh are single points on the same structures. VASP 6.6.1 repeated r²SCAN+rVV10's single points, with its own PAW datasets and a cutoff of 600 eV.", "search": "Paths were searched with the potential PET-MAD (PET-MAD-S 1.6, learned from r²SCAN without spin), with D3(BJ) added. From 26 choices of reacting atoms it relaxed 203 poses with the bonds half made, tried to climb from 32 of them to saddles, and drove the bonds from 20 other starts, and found 40 paths, repeats included. The choices were of these sorts: at an OH bonded to one Hf, with that group's own hydrogen; at an OH bonded to two Hf, with that group's own hydrogen; at an OH bonded to two Hf, with the proton of a neighbour, an OH bonded to one Hf; at an OH bonded to one Hf, with the proton of a neighbour, an OH bonded to two Hf; at an O atom bonded to three Hf, with the proton of a neighbour, an OH bonded to two Hf; at an O atom bonded to three Hf, with the proton of a neighbour, an OH bonded to one Hf; at an OH bonded to one Hf, with that group's own hydrogen, from a start that also touches an O atom bonded to three Hf; at an OH bonded to two Hf, with that group's own hydrogen, from a start that also touches an OH bonded to one Hf; and 2 more. A second learned potential made 192 further searches for saddles and relaxed 200 poses of the adsorbed gas. 8 of the lowest paths were then tried in DFT. The record gives one that runs downhill from the gas if there is one, and otherwise the lowest, preferring those without side reactions. Each saddle has a negative curvature in DFT, and was followed down on both sides. A lower path, or another reaction altogether, may exist. Any barrier between the gas and the path's start wasn't searched for in DFT.", "zero_point_terms": "They are harmonic, from the vibrations of 15 atoms at and around the reacting bonds, with all the others held. Each is for r²SCAN+rVV10's own states, and needn't suit a method whose value is between others. None is given for a value whose free molecule isn't wholly among those atoms.", "warnings": "The optimiser's points go through the program's interface for dynamics, which can warn of a trajectory's energy whenever the search jumps to an unrelated structure. A real change of electronic state at a given structure shows against its single point, and is then listed as a doubt."}, "known_errors": ["This sort of step missed our check against measurements. Against 4 measured apparent activation energies, of silanes with silica's OH and of water with Al–CH₃, with zero-point terms added, r²SCAN+rVV10 was off by 0.27 eV on average (31% of their mean size), and too low in 2. On the same structures the error was 0.26 eV (30%) in HSE06-D3(BJ), 0.28 eV (33%) in rev-vdW-DF2, 0.48 eV (56%) in RPBE. Of 5 differences over 0.3 eV between those cases, r²SCAN+rVV10 had the right sign in 3, and was off by 0.45 eV (55%) on average. One reference was measured in supercritical CO₂, and one is our slope through two measured rates. No barrier of a metal precursor, or on a nitride, was checked. As a rough test of energies, one molecule's ligand exchanges in r²SCAN+rVV10 released this share of a whole cycle's measured heat, which includes the film's condensation: 72% for Al₂O₃.", "In 97 random steps of this kind, searched with one potential, a second search with twice the tries found a path more than 0.1 eV lower, or one with no barrier, in 16, where barriers averaged 0.9 eV. Three slower ones hadn't ended, and neither search can find a mechanism that wasn't among its routes.", "On our structures, mostly of non-metals, VASP's single points repeated 133 of r²SCAN+rVV10's barriers to 0.008 eV on average (1% of their mean size), and 159 reaction energies to 0.012 eV (1%). A finer k-mesh moved such values by under 0.01 eV on average (under 1%), and by 0.17 eV at most.", "Energies are electronic ones, extrapolated to no smearing, with no zero-point, thermal or entropy terms and no spin–orbit coupling. They hold for this slab and coverage, and the slab's size wasn't varied for this case."], "doubts": ["Some of these results are doubtful; see the notes after them."], "reacting_bonds": {"site_and_mechanism": "at an OH bonded to one Hf, with the proton of a neighbour, an OH bonded to two Hf", "bonds_to_form": ["H118–N129", "Ta127–O121"], "bonds_to_break": ["O115–H118"], "pairs_that_the_search_drew_together": ["H124–O115"], "bonds_free_to_break_or_stay": ["Ta127–N129", "O121–H124"]}, "outcome": "One saddle was found on the path. The path's largest rise is from the path's end to the products apart.", "values": [{"quantity": "barrier", "definition": "The energy of the saddle less that of the adsorbed complex. The path itself starts 0.06 eV above the latter, and no barrier between those two was calculated.", "eV": {"r²SCAN+rVV10": 0.08, "HSE06-D3(BJ)": 0.09, "rev-vdW-DF2": 0.07, "RPBE": 0.17, "ωB97M-V": 0.13, "r²SCAN+rVV10 on a finer k-mesh": 0.08, "r²SCAN+rVV10 in VASP": 0.08}, "agreement": "The slab's 4 methods with dispersion span 0.06 eV.", "zero_point_term_to_add_eV": {"r²SCAN+rVV10": -0.06}}, {"quantity": "saddle's energy from the gas", "definition": "The energy of the saddle less that of the reactants apart. It's negative where the saddle lies below the gas's level.", "eV": {"r²SCAN+rVV10": -1.47, "HSE06-D3(BJ)": -1.62, "rev-vdW-DF2": -1.03, "RPBE": 1.39, "ωB97M-V": -1.48, "r²SCAN+rVV10 on a finer k-mesh": -1.48, "r²SCAN+rVV10 in VASP": -1.51}, "agreement": "The slab's 4 methods with dispersion agree on the sign, and span 0.59 eV, or 40% of r²SCAN+rVV10's value. RPBE, without dispersion, has the opposite sign to r²SCAN+rVV10."}, {"quantity": "reverse barrier", "definition": "The energy of the saddle less that of the path's end.", "eV": {"r²SCAN+rVV10": 0.55, "HSE06-D3(BJ)": 0.55, "rev-vdW-DF2": 0.58, "RPBE": 0.77, "ωB97M-V": 0.64, "r²SCAN+rVV10 on a finer k-mesh": 0.55, "r²SCAN+rVV10 in VASP": 0.54}, "agreement": "The slab's 4 methods with dispersion span 0.09 eV, or 16% of r²SCAN+rVV10's value.", "zero_point_term_to_add_eV": {"r²SCAN+rVV10": -0.14}}, {"quantity": "largest rise", "definition": "Each method's own largest rise from one state to a later one, between the reactants and the products, among the states that it calculated. In r²SCAN+rVV10 it's from the path's end to the products apart.", "eV": {"r²SCAN+rVV10": 0.88, "HSE06-D3(BJ)": 0.81, "rev-vdW-DF2": 0.74, "RPBE": 1.39, "ωB97M-V": 0.92, "r²SCAN+rVV10 on a finer k-mesh": 0.89, "r²SCAN+rVV10 in VASP": 0.9}, "agreement": "The slab's 4 methods with dispersion span 0.18 eV, or 20% of r²SCAN+rVV10's value."}, {"quantity": "adsorption energy", "definition": "The energy of the adsorbed complex less that of the reactants apart. It's negative where the gas binds, before it reacts. Only places near the reacting sites were searched.", "eV": {"r²SCAN+rVV10": -1.55, "HSE06-D3(BJ)": -1.71, "rev-vdW-DF2": -1.1, "RPBE": 1.22, "ωB97M-V": -1.62, "r²SCAN+rVV10 on a finer k-mesh": -1.56, "r²SCAN+rVV10 in VASP": -1.59}, "agreement": "The slab's 4 methods with dispersion agree on the sign, and span 0.61 eV, or 39% of r²SCAN+rVV10's value. RPBE, without dispersion, has the opposite sign to r²SCAN+rVV10."}, {"quantity": "reaction energy", "definition": "The energy of the products apart less that of the reactants apart. It's negative where the step releases energy. The surface after was relaxed from this path's end, and may not be in its lowest form.", "eV": {"r²SCAN+rVV10": -1.14, "HSE06-D3(BJ)": -1.37, "rev-vdW-DF2": -0.87, "RPBE": 0.4, "ωB97M-V": -1.21, "r²SCAN+rVV10 on a finer k-mesh": -1.14, "r²SCAN+rVV10 in VASP": -1.15}, "agreement": "The slab's 4 methods with dispersion agree on the sign, and span 0.50 eV, or 44% of r²SCAN+rVV10's value. RPBE, without dispersion, has the opposite sign to r²SCAN+rVV10."}, {"quantity": "reaction energy to the lowest product found", "definition": "The same equation's energy, to the lowest product of a separate search over sites and conformers, which a learned potential proposed and DFT relaxed. No path to that product was calculated. This case's series take this value. Its route or site, before it relaxed: at an OH bonded to two Hf, with that group's own hydrogen, from a start that also touches an O atom bonded to three Hf. In it O95 is bonded to Hf108, Hf97 and Hf101; O115 is bonded to Ta127, Hf92 and Hf108; Ta127 is bonded to O115, N165, N147, N156, O121 and N138.", "eV": {"r²SCAN+rVV10": -2.36, "HSE06-D3(BJ)": -2.57, "rev-vdW-DF2": -1.88, "RPBE": 0.07, "ωB97M-V": -2.59, "r²SCAN+rVV10 on a finer k-mesh": -2.37, "r²SCAN+rVV10 in VASP": -2.39}, "agreement": "The slab's 4 methods with dispersion agree on the sign, and span 0.71 eV, or 30% of r²SCAN+rVV10's value. RPBE, without dispersion, has the opposite sign to r²SCAN+rVV10."}, {"quantity": "reaction energy before anything leaves", "definition": "The energy of the path's end less that of the reactants apart.", "eV": {"r²SCAN+rVV10": -2.02, "HSE06-D3(BJ)": -2.18, "rev-vdW-DF2": -1.61, "RPBE": 0.62, "ωB97M-V": -2.12, "r²SCAN+rVV10 on a finer k-mesh": -2.03, "r²SCAN+rVV10 in VASP": -2.05}, "agreement": "The slab's 4 methods with dispersion agree on the sign, and span 0.57 eV, or 28% of r²SCAN+rVV10's value. RPBE, without dispersion, has the opposite sign to r²SCAN+rVV10."}, {"quantity": "desorption energy of what leaves", "definition": "The energy of the products apart less that of the path's end. It includes the surface's relaxation afterwards, and no barrier to it was searched for.", "eV": {"r²SCAN+rVV10": 0.88, "HSE06-D3(BJ)": 0.81, "rev-vdW-DF2": 0.74, "RPBE": -0.22, "ωB97M-V": 0.92, "r²SCAN+rVV10 on a finer k-mesh": 0.89, "r²SCAN+rVV10 in VASP": 0.9}, "agreement": "The slab's 4 methods with dispersion agree on the sign, and span 0.18 eV, or 20% of r²SCAN+rVV10's value. RPBE, without dispersion, has the opposite sign to r²SCAN+rVV10."}], "rate_constants": {"about": "log₁₀ of rates in s⁻¹ over one saddle at one site, by harmonic transition-state theory. Each takes its method's energies, and r²SCAN+rVV10's quantum vibrations of the atoms that the zero-point terms cover, with those under 50 cm⁻¹ raised to that. The spread is that of the methods with dispersion. It isn't the whole error, since tunnelling, other paths, anharmonic motion and the other atoms' entropy are left out. None is given where a barrier is too low for the theory, or from a molecule that the method binds by under 3kT. They haven't been checked against measurements, and aren't rates of growth or etching.", "tables": [{"of": "From the adsorbed complex over the saddle. The molecule can desorb instead, so this doesn't rank gases by how readily they react. The products lie above this saddle, so the whole step can be far slower.", "rates": [{"celsius": 100, "log10_per_second": {"r²SCAN+rVV10": null, "HSE06-D3(BJ)": null, "rev-vdW-DF2": null, "RPBE": null, "ωB97M-V": 11.6}}, {"celsius": 200, "log10_per_second": {"r²SCAN+rVV10": null, "HSE06-D3(BJ)": null, "rev-vdW-DF2": null, "RPBE": null, "ωB97M-V": 11.9}}, {"celsius": 300, "log10_per_second": {"r²SCAN+rVV10": null, "HSE06-D3(BJ)": null, "rev-vdW-DF2": null, "RPBE": null, "ωB97M-V": 12.0}}, {"celsius": 400, "log10_per_second": {"r²SCAN+rVV10": null, "HSE06-D3(BJ)": null, "rev-vdW-DF2": null, "RPBE": null, "ωB97M-V": 12.1}}]}, {"of": "Backwards from the path's end over the saddle. The molecule can desorb instead, so this doesn't rank gases by how readily they react.", "rates": [{"celsius": 100, "log10_per_second": {"r²SCAN+rVV10": 7.0, "HSE06-D3(BJ)": 7.0, "rev-vdW-DF2": 6.6, "RPBE": null, "ωB97M-V": 5.8}, "spread_in_decades": 1.2}, {"celsius": 200, "log10_per_second": {"r²SCAN+rVV10": 8.3, "HSE06-D3(BJ)": 8.2, "rev-vdW-DF2": 7.9, "RPBE": null, "ωB97M-V": 7.3}, "spread_in_decades": 1.0}, {"celsius": 300, "log10_per_second": {"r²SCAN+rVV10": 9.1, "HSE06-D3(BJ)": 9.1, "rev-vdW-DF2": 8.8, "RPBE": null, "ωB97M-V": 8.3}, "spread_in_decades": 0.8}, {"celsius": 400, "log10_per_second": {"r²SCAN+rVV10": 9.7, "HSE06-D3(BJ)": 9.6, "rev-vdW-DF2": 9.4, "RPBE": null, "ωB97M-V": 9.0}, "spread_in_decades": 0.7}]}]}, "states": {"about": "All of these are r²SCAN+rVV10's, unless a key names another method. An atom's number is its place in the cell, and a bonded neighbour is any atom within about 1.3 times the sum of the covalent radii, which at a saddle can be a mere contact. Energies count from the surface before the step, with any arriving gas far away. An imaginary wavenumber is from DFT's curvature along a direction that the optimiser's model gave, so its size is a lower limit. Stiff vibrations are the harmonic ones above 1300 cm⁻¹, of the atoms around the reacting bonds alone. A slab's gap and edges are those of the whole thin slab at its k-points, surface states and underside included, so they aren't the material's own. Where a molecule has no bound empty level, its LUMO is a state of its box. The dipole is the whole cell's, and is positive where its positive end is on top.", "in_order": [{"state": "the surface before the step", "is": "a minimum", "lengths_Å": {"O115–H118": 0.99, "H124–O115": 3.28, "O121–H124": 0.96}, "stiff_vibrations_per_cm": [3172, 3842], "bonded_neighbours_Å": {"O115": "H118 0.99, Hf108 2.12, Hf92 2.17", "H118": "O115 0.99", "O121": "H124 0.96, Hf97 2.03", "H124": "O121 0.96"}, "bader_charges_e": {"O115": -1.32, "H118": 0.63, "O121": -1.25, "H124": 0.57}, "gap_eV": {"r²SCAN+rVV10": 4.86, "HSE06-D3(BJ)": 5.98}, "band_edges_from_the_vacuum_eV": {"r²SCAN+rVV10": {"highest_filled": -7.01, "lowest_empty": -2.15}, "HSE06-D3(BJ)": {"highest_filled": -7.74, "lowest_empty": -1.76}}, "dipole_e_Å": 0.01}, {"state": "the arriving gas", "is": "a molecule of TaC₁₀H₃₀N₅", "lengths_Å": {"Ta127–N129": 2.03}, "bonded_neighbours_Å": {"Ta127": "N156 1.98, N165 2.03, N129 2.03, N138 2.04, N147 2.04", "N129": "C130 1.44, C128 1.45, Ta127 2.03"}, "bader_charges_e": {"Ta127": 2.64, "N129": -1.22}, "homo_lumo_gap_eV": {"r²SCAN+rVV10": 3.62, "HSE06-D3(BJ)": 4.46}}, {"state": "the adsorbed complex", "is": "a minimum off the path, the lowest that was found with the gas whole, which may lie at another site", "energy_eV": -1.55, "lengths_Å": {"Ta127–N129": 2.06, "Ta127–O121": 2.3, "H136–Hf101": 2.39}, "stiff_vibrations_per_cm": [3004, 3639], "bonded_neighbours_Å": {"Hf101": "O80 1.99, O105 2.10, O95 2.13, O113 2.13, O111 2.15, O89 2.23", "O121": "H124 0.97, Hf97 2.09, Ta127 2.30", "Ta127": "N156 2.00, N147 2.05, N129 2.06, N165 2.07, N138 2.15, O121 2.30", "N129": "C130 1.43, C128 1.45, Ta127 2.06", "H136": "C130 1.12"}, "bader_charges_e": {"Hf101": 2.69, "O121": -1.29, "Ta127": 2.75, "N129": -1.21, "H136": -0.1, "sum over the atoms from the gas": 0.04}, "gap_eV": {"r²SCAN+rVV10": 2.72, "HSE06-D3(BJ)": 3.63}, "dipole_e_Å": 0.29}, {"state": "the path's start", "is": "a minimum", "energy_eV": -1.49, "lengths_Å": {"H118–N129": 1.91, "Ta127–O121": 2.25, "O115–H118": 0.99, "H124–O115": 2.6, "Ta127–N129": 2.17, "O121–H124": 0.97}}, {"state": "the saddle", "is": "a saddle", "energy_eV": -1.47, "lengths_Å": {"H118–N129": 1.52, "Ta127–O121": 2.2, "O115–H118": 1.09, "H124–O115": 2.43, "Ta127–N129": 2.27, "O121–H124": 0.97}, "angles_deg": {"O115–H118–N129": 164, "Ta127–N129–H118": 113, "N129–Ta127–O121": 78, "H124–O121–Ta127": 99}, "imaginary_wavenumber_per_cm": 189, "stiff_vibrations_per_cm": [1323, 1687, 3700], "bonded_neighbours_Å": {"O115": "H118 1.09, Hf92 2.11, Hf108 2.11", "H118": "O115 1.09", "O121": "H124 0.97, Hf97 2.12, Ta127 2.20", "H124": "O121 0.97", "Ta127": "N156 2.00, N165 2.02, N138 2.05, N147 2.08, N129 2.27, O121 2.20", "N129": "C130 1.46, C128 1.47, Ta127 2.27"}, "bader_charges_e": {"O115": -1.32, "H118": 0.59, "O121": -1.27, "H124": 0.58, "Ta127": 2.75, "N129": -1.2}, "gap_eV": {"r²SCAN+rVV10": 2.81, "HSE06-D3(BJ)": 3.71}, "dipole_e_Å": 0.35}, {"state": "the path's end", "is": "a minimum", "energy_eV": -2.02, "lengths_Å": {"H118–N129": 1.03, "Ta127–O121": 2.13, "O115–H118": 1.9, "H124–O115": 2.5, "Ta127–N129": 2.51, "O121–H124": 0.97}, "stiff_vibrations_per_cm": [1314, 1544, 3211, 3664], "bonded_neighbours_Å": {"O115": "Hf108 2.01, Hf92 2.01", "H118": "N129 1.03", "O121": "H124 0.97, Ta127 2.13, Hf97 2.19", "H124": "O121 0.97", "Ta127": "N165 1.98, N156 2.01, N138 2.05, N147 2.06, N129 2.51, O121 2.13", "N129": "H118 1.03, C130 1.47, C128 1.48, Ta127 2.51"}, "bader_charges_e": {"O115": -1.29, "H118": 0.44, "O121": -1.28, "H124": 0.58, "Ta127": 2.72, "N129": -1.11}, "gap_eV": {"r²SCAN+rVV10": 3.11, "HSE06-D3(BJ)": 4.01}, "dipole_e_Å": 0.8}, {"state": "the surface after the step", "is": "a minimum", "lengths_Å": {"Ta127–O121": 2.06, "H124–O115": 1.79, "O121–H124": 1.0}, "stiff_vibrations_per_cm": [3101], "bonded_neighbours_Å": {"O115": "Hf108 2.01, Hf92 2.03", "O121": "H124 1.00, Ta127 2.06, Hf97 2.21", "H124": "O121 1.00", "Ta127": "N165 1.96, N156 2.00, N147 2.03, N138 2.03, O121 2.06"}, "bader_charges_e": {"O115": -1.3, "O121": -1.31, "H124": 0.63, "Ta127": 2.68}, "gap_eV": {"r²SCAN+rVV10": 3.5, "HSE06-D3(BJ)": 4.43}, "band_edges_from_the_vacuum_eV": {"r²SCAN+rVV10": {"highest_filled": -4.82, "lowest_empty": -1.32}, "HSE06-D3(BJ)": {"highest_filled": -5.41, "lowest_empty": -0.99}}, "dipole_e_Å": 0.76}, {"state": "the leaving gas", "is": "a molecule of C₂H₇N", "lengths_Å": {"H118–N129": 1.01}, "stiff_vibrations_per_cm": [1477, 3517], "bonded_neighbours_Å": {"H118": "N129 1.01", "N129": "H118 1.01, C130 1.45, C128 1.45"}, "bader_charges_e": {"H118": 0.34, "N129": -1.03}, "homo_lumo_gap_eV": {"r²SCAN+rVV10": 5.15, "HSE06-D3(BJ)": 5.6}}]}, "structures": {"about": "Positions in Å of the reacting groups and the atoms that hold them, with the vacuum along +z. The slab is periodic in its plane, so two bonded atoms may be printed a cell apart. The minima and saddles are r²SCAN+rVV10's.", "the path's start": "Hf92 7.74 5.35 14.50; Hf97 8.30 9.31 14.76; Hf108 5.00 7.14 15.07; O115 6.71 6.34 16.08; H118 7.03 6.67 16.96; O121 8.01 9.04 16.83; H124 7.07 8.81 16.78; Ta127 8.15 9.01 19.07; C128 7.28 5.93 19.27; N129 6.91 7.25 18.78; C130 5.47 7.29 18.59; H131 7.10 5.14 18.52; H132 8.33 5.90 19.55; H133 6.69 5.65 20.16; H134 5.17 8.20 18.06; H135 4.92 7.29 19.54; H136 5.11 6.41 18.03; C137 10.89 7.80 19.83; N138 9.81 7.82 18.86; C139 10.07 6.89 17.81; H140 10.97 6.81 20.31; H141 10.73 8.54 20.61; H142 11.86 8.00 19.35; H143 9.24 6.90 17.10; H144 10.18 5.85 18.17; H145 11.03 7.11 17.29; C146 6.06 11.05 17.87; N147 6.44 10.18 18.93; C148 5.40 10.19 19.95; H149 6.87 11.24 17.18; H150 5.70 12.03 18.23; H151 5.17 10.64 17.31; H152 5.31 11.19 20.40; H153 5.61 9.47 20.74; H154 4.41 9.94 19.53; C155 7.39 8.05 21.88; N156 8.14 8.99 21.07; C157 8.86 9.90 21.93; H158 6.74 7.43 21.27; H159 6.78 8.58 22.62; H160 8.07 7.38 22.44; H161 9.50 9.35 22.64; H162 9.49 10.58 21.35; H163 8.17 10.50 22.54; C164 8.94 12.02 19.19; N165 9.35 10.66 18.87; C166 10.65 10.69 18.27; H167 7.97 12.03 19.70; H168 9.68 12.50 19.86; H169 8.87 12.64 18.29; H170 10.66 11.41 17.42; H171 11.43 11.07 18.94; H172 10.95 9.70 17.92", "the saddle": "Hf92 7.72 5.36 14.52; Hf97 8.30 9.32 14.75; Hf108 5.02 7.13 15.07; O115 6.70 6.36 16.08; H118 6.95 6.68 17.08; O121 7.98 9.00 16.82; H124 7.07 8.68 16.71; Ta127 8.08 8.95 19.02; C128 7.26 5.76 19.08; N129 6.88 7.08 18.54; C130 5.42 7.15 18.51; H131 7.06 4.96 18.35; H132 8.32 5.75 19.34; H133 6.69 5.51 19.99; H134 5.09 8.04 17.96; H135 4.96 7.22 19.50; H136 4.99 6.26 18.02; C137 10.79 7.75 19.89; N138 9.76 7.78 18.88; C139 10.09 6.89 17.81; H140 10.88 6.75 20.34; H141 10.58 8.46 20.69; H142 11.78 8.00 19.47; H143 9.28 6.87 17.09; H144 10.24 5.85 18.16; H145 11.05 7.17 17.32; C146 5.93 10.95 17.86; N147 6.33 10.06 18.92; C148 5.30 10.08 19.94; H149 6.73 11.11 17.13; H150 5.64 11.94 18.23; H151 5.01 10.56 17.35; H152 5.18 11.09 20.36; H153 5.54 9.40 20.76; H154 4.32 9.79 19.53; C155 7.30 7.81 21.76; N156 7.98 8.85 21.01; C157 8.56 9.81 21.93; H158 6.71 7.17 21.10; H159 6.62 8.25 22.50; H160 8.01 7.18 22.31; H161 9.21 9.31 22.67; H162 9.15 10.55 21.40; H163 7.77 10.33 22.50; C164 8.77 11.96 19.16; N165 9.23 10.61 18.89; C166 10.57 10.66 18.34; H167 7.80 11.95 19.65; H168 9.48 12.49 19.82; H169 8.69 12.55 18.23; H170 10.59 11.39 17.50; H171 11.30 11.06 19.07; H172 10.91 9.69 18.00", "the path's end": "Hf92 7.67 5.40 14.59; Hf97 8.30 9.33 14.75; Hf108 5.06 7.11 15.09; O115 6.65 6.35 16.05; H118 7.20 6.99 17.75; O121 7.97 9.02 16.89; H124 7.06 8.71 16.75; Ta127 8.31 9.29 18.98; C128 7.44 5.89 19.39; N129 7.01 7.15 18.75; C130 5.54 7.25 18.79; H131 7.25 5.05 18.72; H132 8.50 5.94 19.63; H133 6.88 5.72 20.31; H134 5.21 8.10 18.20; H135 5.21 7.41 19.82; H136 5.08 6.33 18.41; C137 10.96 7.97 19.82; N138 9.91 8.01 18.82; C139 10.15 7.00 17.83; H140 11.00 6.99 20.32; H141 10.82 8.74 20.58; H142 11.95 8.13 19.35; H143 9.33 6.98 17.11; H144 10.24 6.00 18.26; H145 11.12 7.19 17.31; C146 5.94 11.01 17.89; N147 6.49 10.26 19.00; C148 5.54 10.31 20.10; H149 6.67 11.18 17.11; H150 5.60 12.01 18.21; H151 5.03 10.51 17.48; H152 5.38 11.34 20.43; H153 5.90 9.73 20.95; H154 4.56 9.91 19.80; C155 7.78 8.17 21.82; N156 8.32 9.23 20.99; C157 8.85 10.28 21.83; H158 7.20 7.46 21.24; H159 7.13 8.58 22.61; H160 8.59 7.62 22.33; H161 9.58 9.87 22.55; H162 9.34 11.05 21.24; H163 8.05 10.75 22.43; C164 8.92 12.29 18.93; N165 9.40 10.92 18.75; C166 10.81 10.95 18.38; H167 7.89 12.30 19.28; H168 9.55 12.81 19.67; H169 8.99 12.85 17.99; H170 10.97 11.72 17.60; H171 11.44 11.25 19.22; H172 11.14 9.97 18.02"}, "notes_on_the_results": {"doubts": ["One of the potential's lowest adsorbed complexes reacted as DFT relaxed it, by this step or another, so there may be a way with no barrier, or a deeper well before the saddle.", "This path's product lies 1.2 eV above the lowest that was found in r²SCAN+rVV10, so the rise to it is this path's alone, and the step's may be far lower."]}, "run_times": ["search for the step's paths with the learned potential PET-MAD and D3(BJ) (172 atoms): 6,407 s on 16 vCPUs (AMD EPYC).", "first guesses at the step's saddles with the learned potential PET-MAD and D3(BJ) (172 atoms): 1,218 s on 16 vCPUs (AMD EPYC).", "searches for saddles and their ends with a learned potential, and not DFT, 3 runs (172 atoms): 23 to 442 s each on one shared H100.", "relaxations with a learned potential, and not DFT, 2 runs (162 to 172 atoms): 59 to 60 s each on one shared H100.", "checks of the proposed structures with the learned potential PET-MAD and D3(BJ), 2 runs (172 atoms): 176 to 898 s each on 8 vCPUs (AMD EPYC).", "r²SCAN+rVV10 relaxation in our DFT code, with the learned potential PET-MAD choosing the steps, 10 runs (126 to 172 atoms): 46 to 245 s each on 16 vCPUs (AMD EPYC, Intel Xeon).", "r²SCAN+rVV10 single point in our DFT code, with a search for lower electronic states, 15 runs (126 to 172 atoms): 105 to 502 s each on 16 vCPUs (AMD EPYC, Intel Xeon, Intel Xeon 6975P-C).", "r²SCAN+rVV10 relaxation of a molecule in our DFT code, with the learned potential PET-MAD choosing the steps (46 atoms): 52 s on 16 vCPUs (AMD EPYC).", "r²SCAN+rVV10 single point of a molecule in our DFT code, with a search for lower electronic states, 2 runs (46 atoms): 48 to 51 s each on 16 vCPUs (AMD EPYC).", "r²SCAN+rVV10 search for saddles and their ends in our DFT code, with the learned potential PET-MAD choosing the steps (172 atoms): 3,827 s on 16 vCPUs (AMD EPYC).", "search for the lowest product with the learned potential PET-MAD and D3(BJ) (172 atoms): 1,199 s on 16 vCPUs (AMD EPYC).", "r²SCAN+rVV10 relaxation of a molecule in our DFT code, with the learned potential PET-MAD choosing the steps, 2 runs (10 atoms): 26 to 35 s each on 8 vCPUs (AMD EPYC).", "r²SCAN+rVV10 single point of a molecule in our DFT code, with a search for lower electronic states, 3 runs (10 atoms): 24 to 38 s each on 8 vCPUs (AMD EPYC).", "rev-vdW-DF2 single point in our DFT code, with a search for lower electronic states, 2 runs (126 to 162 atoms): 72 to 107 s each on 16 vCPUs (AMD EPYC, Intel Xeon 6975P-C).", "RPBE single point in our DFT code, with a search for lower electronic states, 2 runs (126 to 162 atoms): 60 to 257 s each on 16 vCPUs (AMD EPYC, Intel Xeon).", "HSE06-D3(BJ) single point in our DFT code, with a search for lower electronic states (162 atoms): 25 s on one H100.", "ωB97M-V single point in our DFT code, with a search for lower electronic states (162 atoms): 72 s on one H100.", "rev-vdW-DF2 single point of a molecule in our DFT code, with a search for lower electronic states (46 atoms): 31 s on 16 vCPUs (AMD EPYC).", "RPBE single point of a molecule in our DFT code, with a search for lower electronic states (46 atoms): 21 s on 16 vCPUs (AMD EPYC).", "HSE06-D3(BJ) single point of a molecule in our DFT code, with a search for lower electronic states (46 atoms): 11 s on one H200.", "ωB97M-V single point of a molecule in our DFT code, with a search for lower electronic states (46 atoms): 20 s on one H200.", "rev-vdW-DF2 single point of a molecule in our DFT code, with a search for lower electronic states (10 atoms): 20 s on 8 vCPUs (AMD EPYC).", "RPBE single point of a molecule in our DFT code, with a search for lower electronic states (10 atoms): 13 s on 8 vCPUs (AMD EPYC).", "HSE06-D3(BJ) single point of a molecule in our DFT code, with a search for lower electronic states (10 atoms): 24 s on 8 vCPUs (AMD EPYC).", "ωB97M-V single point of a molecule in our DFT code, with a search for lower electronic states (10 atoms): 57 s on 8 vCPUs (AMD EPYC).", "HSE06-D3(BJ) single point in our DFT code, with a search for lower electronic states (126 atoms): 18 s on one H200.", "ωB97M-V single point in our DFT code, with a search for lower electronic states (126 atoms): 56 s on one H200.", "rev-vdW-DF2 single points on 4 structures in our DFT code, with a search for lower electronic states (172 atoms): 517 s on 16 vCPUs (AMD EPYC).", "RPBE single points on 4 structures in our DFT code, with a search for lower electronic states (172 atoms): 391 s on 16 vCPUs (Intel Xeon 6975P-C).", "HSE06-D3(BJ) single points on 4 structures in our DFT code, with a search for lower electronic states (172 atoms): 3,649 s on 16 vCPUs (AMD EPYC).", "ωB97M-V single points on 4 structures in our DFT code, with a search for lower electronic states (172 atoms): 12,244 s on 16 vCPUs (AMD EPYC).", "r²SCAN+rVV10 single points on 4 structures in our DFT code, with a search for lower electronic states (172 atoms): 2,183 s on 16 vCPUs (AMD EPYC).", "r²SCAN+rVV10 force constants by finite differences in our DFT code, 6 runs (46 to 172 atoms): 457 to 3,013 s each on 16 vCPUs (AMD EPYC, Intel Xeon).", "r²SCAN+rVV10 force constants by finite differences in our DFT code (10 atoms): 73 s on 8 vCPUs (AMD EPYC)."]}